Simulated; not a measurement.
{"formula": "CaCo2(P2O7)2", "space_group": "P1", "property": "magnetic ground state among collinear orders", "method": {"name": "r²SCAN+U (U = 2.3 eV on Co)", "program": "dft", "known_error": "On oxides and halides with a U in our tests, it told rightly whether a magnet has a net moment or is an antiferromagnet in 158 of 184, missed measured ordered moments by 0.3 μB on average, and gave an order to 10 of 11 that really have none. Its competing phases and elements may have used any of our builds. Put on one zero, their energies agreed within 0.13 meV per atom in nine of ten, but about one magnetic run in fifty ended in another state."}, "notes": ["The moments are spins alone, and a site's is that within a sphere whose radius is about 0.4 of its atom's shortest bond.", "A label such as Co1 counts that element's sites, in the structure's order.", "In our tests on oxides, the gap in r²SCAN with a U missed measured ones by 0.5 eV on average, and was about as often too wide as too narrow."], "caution": "Some of these results are doubtful; see the notes after them.", "structure": {"cell": {"a": 6.343, "b": 6.25, "c": 6.965, "alpha": 65.37, "beta": 86.14, "gamma": 81.7}, "sites": [["Ca", "1a", -0.0024, 0.0051, -0.005], ["Co", "1a", 0.1528, 0.2802, 0.3055], ["Co", "1a", 0.4518, 0.4329, 0.876], ["P", "1a", 0.2063, 0.6966, 0.4379], ["P", "1a", 0.4184, 0.0103, 0.7303], ["P", "1a", 0.6737, 0.1429, 0.3217], ["P", "1a", 0.9377, 0.563, 0.837], ["O", "1a", 0.0106, 0.6703, 0.597], ["O", "1a", 0.1343, 0.3934, 0.9643], ["O", "1a", 0.1513, 0.597, 0.2827], ["O", "1a", 0.2066, 0.1391, 0.6197], ["O", "1a", 0.201, 0.9625, 0.3012], ["O", "1a", 0.3975, 0.7501, 0.8667], ["O", "1a", 0.406, 0.5758, 0.5629], ["O", "1a", 0.4729, 0.3049, 0.2033], ["O", "1a", 0.4756, 0.1245, 0.8719], ["O", "1a", 0.5978, 0.02, 0.5626], ["O", "1a", 0.7491, 0.9543, 0.2473], ["O", "1a", 0.773, 0.4013, 0.8526], ["O", "1a", 0.8493, 0.2846, 0.3255], ["O", "1a", 0.866, 0.7602, 0.8999]], "relaxed_in": "r²SCAN+U (U = 2.3 eV on Co)", "starting_structure": "a calculated one from the Alexandria database"}, "values": {"magnetic_order": "antiferromagnetic", "kind_of_order_is_decided_in_this_method": false, "net_moment_μB_per_formula_unit": 0.0, "site_moments_μB": {"Co1": [3.03, -3.03], "Co2": [3.07, -3.07], "O2": [0.1, -0.1], "O3": [0.11, -0.11], "O4": [0.07, -0.07], "O5": [0.06, -0.06], "O6": [0.09, -0.09], "O7": [0.07, -0.07], "O8": [0.1, -0.1], "O9": [0.13, -0.13], "O12": [0.05, -0.05], "O13": [0.14, -0.14]}, "list_of_orders": [{"order": "the ground state's order (spins opposed in none of the Co1–Co2 pairs at 3.29 Å, none at 5.00 Å, all at 5.27 Å and all of the Co1–Co1 pairs at 6.34 Å)", "energy_meV_per_magnetic_atom": -21}, {"order": "spins opposed in none of the Co1–Co2 pairs at 3.29 Å, all at 5.00 Å, all at 5.27 Å and all of the Co1–Co1 pairs at 6.34 Å", "energy_meV_per_magnetic_atom": -20}, {"order": "spins opposed in all of the Co1–Co2 pairs at 3.29 Å, none at 5.00 Å, none at 5.27 Å and all of the Co1–Co1 pairs at 6.34 Å", "energy_meV_per_magnetic_atom": -19.4}, {"order": "parallel spins", "energy_meV_per_magnetic_atom": 0}]}, "ground_state": {"method": "r²SCAN+U", "program": "dft", "energy_above_hull_meV_per_atom": 49}, "notes_on_the_results": {"notes": ["By their coarse meshes of k-points, the list's energies can be several meV off.", "Spins are parallel out to 5.00 Å, and opposed in all of the Co1–Co2 pairs at 5.27 Å and in all at 5.29 Å. The spins form alternating (1 −1 0) layers, 3.9 Å apart.", "This is the lowest state found from 19 collinear starts. The list's distances and energies, per Co, are from rougher runs with fewer k-points, on the structure relaxed from parallel spins. With the full k-points, and relaxed only where that promised a gain, this state lies 21 meV per Co below parallel spins. Relaxing this order promised next to no gain, so its structure is the one to which the parallel start relaxed. The list leaves out further states, from −18.6 up.", "The electrons with a U may settle in several states, and this is the lowest that a search found in this cell."]}}